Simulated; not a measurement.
{"material": "AlN with Ti on 2.08% of the cation sites and C on 2.08% of the anion sites, stress-free", "series": ["AlN with 1 X on cation sites and 1 C on anion sites, in a cell of 48 formula units, stress-free: the element X changes", "Wurtzites with 1 Ti on cation sites and 1 C on anion sites, in a cell of 48 formula units, stress-free: the host changes", "AlN with n Ti on cation sites and n C on anion sites, in a cell of 48 formula units, stress-free: the number n changes"], "method": "Plane-wave PAW DFT in our DFT code, with static nuclei, in a neutral periodic cell of 48 formula units, Al47TiCN47. Structures were searched with the learned potential PET-MAD, which also proposed the steps, and relaxed on r²SCAN+rVV10's forces at the k-point (¼, ¼, ¼). Values in r²SCAN, PBEsol and LDA are each relaxed again in that functional, on its own lattice, and HSE06's are single points on the r²SCAN+rVV10 structures. Energies, gaps and charges are taken on four k-points that include Γ, after a search for lower electronic states, which also tries spin in the main method, and in the others if the gap is narrow. A gap is between the last filled and the first empty level there, a defect's included. The smooth cutoff is centred at 570 eV, or 510 eV in HSE06. The cell's size and c/a are free, and it keeps its hexagonal or cubic shape. The cations are in one fixed quasi-random arrangement. Coordinations are Hoppe's effective ones, with their weighted bond lengths. PET-MAD tried each compensating vacancy or guest anion on each site in turn, separately in each stress-free phase. The layered structure is the wurtzite's own cell, relaxed with each column's mean buckling held at zero, so it needn't be a minimum. Rock salt and zinc blende have a quasi-random arrangement of their own. Two cells' levels are lined up by the mean electrostatic potential at their N atoms. There is no vibrational, surface or interface energy.", "known_errors": ["The checks against measurements give mean differences, for r²SCAN+rVV10 unless another method is named. Our marks were set beforehand. A value's is in brackets, and changes between compositions or stresses have to be within 50% of their size, with 80% going the right way.", "The lattice constant a, against AlScN and GaScN films: 0.8% off on 13 values (mark 1%); the changes are 31% off; 9 of 9 go the right way. This met our marks.", "The ratio c/a, against AlScN, AlBN, GaScN and ZnMgO films: 0.9% off on 20 values (mark 1.5%); the changes are 33% off; 12 of 12 go the right way. This met our marks.", "The HSE06 gap, against AlScN, AlBN, AlYN and ZnMgO films: 12% off on 13 values (mark 10%); the changes are 39% off; 7 of 8 go the right way. This missed our marks.", "The dopant's share past which rock salt is lower than wurtzite, against where it first appears in films: 33% off on 4 values (mark 25%). This missed our marks. It's 49% against 35 to 40% in AlScN, 37% against 58% in ZnMgO, and 19% against 30% in AlCrN.", "Other dopants weren't checked, nor the effects of vacancies or strain.", "VASP's r²SCAN+rVV10 differs by 1% on 7 energies (of 339 meV per formula unit on average).", "In undoped crystals, on 33 energies (of 350 meV per formula unit on average), the differences from the RPA are 3% for r²SCAN+rVV10, 5% for r²SCAN, 9% for PBEsol, 6% for LDA and 4% for HSE06.", "A doped cell's stress-free phases are searched twice, the second time harder. So a lower form may remain.", "Another quasi-random arrangement of the dopants changed 36 energies between phases by 5% on average, and 27 meV per formula unit at most."], "energy_over_the_wurtzite_phase_meV_per_formula_unit": {"layered hexagonal (held flat)": {"r²SCAN+rVV10": 205.7, "r²SCAN": 215.8, "PBEsol": 172.6, "LDA": 168.9, "HSE06": 204.4, "methods_agree_on_the_sign": "yes"}, "rock salt": {"r²SCAN+rVV10": 291.8, "r²SCAN": 333.4, "PBEsol": 198.9, "LDA": 184.1, "HSE06": 282.0, "methods_agree_on_the_sign": "yes"}, "zinc blende": {"r²SCAN+rVV10": 49.7, "r²SCAN": 50.0, "PBEsol": 46.1, "LDA": 46.7, "HSE06": 54.0, "methods_agree_on_the_sign": "yes"}}, "lowest_of_these": {"r²SCAN+rVV10": "wurtzite", "r²SCAN": "wurtzite", "PBEsol": "wurtzite", "LDA": "wurtzite", "HSE06": "wurtzite"}, "changes": {"from": "AlN, stress-free", "the layered hexagonal (held flat) phase's energy over the wurtzite phase's, in meV per formula unit": {"r²SCAN+rVV10": -11.7, "r²SCAN": -11.6, "PBEsol": -12.1, "LDA": -12.3, "HSE06": -11.5, "methods_agree_on_the_sign": "yes"}, "the rock salt phase's energy over the wurtzite phase's, in meV per formula unit": {"r²SCAN+rVV10": -9.1, "r²SCAN": -8.8, "PBEsol": -9.8, "LDA": -9.9, "HSE06": -8.4, "methods_agree_on_the_sign": "yes"}, "the zinc blende phase's energy over the wurtzite phase's, in meV per formula unit": {"r²SCAN+rVV10": 1.8, "r²SCAN": 1.7, "PBEsol": 1.6, "LDA": 1.6, "HSE06": 1.7, "methods_agree_on_the_sign": "too close to tell"}, "the wurtzite phase's gap, in eV": {"r²SCAN+rVV10": -0.95, "r²SCAN": -0.97, "PBEsol": -0.62, "LDA": -0.92, "HSE06": -0.64, "methods_agree_on_the_sign": "yes"}, "the wurtzite phase's last filled and first empty levels, in eV": {"HSE06": [0.33, -0.31]}}, "phases": {"wurtzite": {"search": "PET-MAD relaxed 91 starts, of which 91 kept this phase, and r²SCAN+rVV10 refined 6.", "r²SCAN+rVV10": {"a_A": 3.113, "c_A": 4.972, "c_over_a": 1.597, "mean_u": 0.3822, "least_and_most_buckling_of_a_column_A": [0.56, 0.59], "volume_per_cation_site_A3": 20.86, "by_element": {"Al": {"coordination": 4.0, "bond_A": 1.892, "bader_charge_e": 2.5}, "Ti": {"coordination": 4.0, "bond_A": 1.939, "bader_charge_e": 1.95}, "N": {"coordination": 4.0, "bond_A": 1.892, "bader_charge_e": -2.48}, "C": {"coordination": 4.0, "bond_A": 1.927, "bader_charge_e": -2.59}}}, "r²SCAN": {"a_A": 3.116, "c_A": 4.979}, "PBEsol": {"a_A": 3.122, "c_A": 4.981}, "LDA": {"a_A": 3.097, "c_A": 4.943}, "gap_eV": {"r²SCAN+rVV10": 3.94, "r²SCAN": 3.93, "PBEsol": 3.49, "LDA": 3.5, "HSE06": 4.99}, "lowest_sites_found": [{"what": "C", "bonded_sites": ["Al", "Al", "Al", "Ti"], "nearest_dopant_A": 1.9}]}, "layered hexagonal (held flat)": {"r²SCAN+rVV10": {"a_A": 3.296, "c_A": 4.145, "c_over_a": 1.258, "mean_u": 0.5, "least_and_most_buckling_of_a_column_A": [0.0, 0.0], "volume_per_cation_site_A3": 19.5, "by_element": {"Al": {"coordination": 4.7, "bond_A": 1.947, "bader_charge_e": 2.53}, "Ti": {"coordination": 4.8, "bond_A": 1.998, "bader_charge_e": 2.02}, "N": {"coordination": 4.7, "bond_A": 1.948, "bader_charge_e": -2.51}, "C": {"coordination": 5.0, "bond_A": 1.966, "bader_charge_e": -2.83}}}, "r²SCAN": {"a_A": 3.299, "c_A": 4.151}, "PBEsol": {"a_A": 3.307, "c_A": 4.152}, "LDA": {"a_A": 3.282, "c_A": 4.112}, "gap_eV": {"r²SCAN+rVV10": 2.69, "r²SCAN": 2.68, "PBEsol": 2.31, "LDA": 2.32, "HSE06": 3.68}, "last_filled_and_first_empty_levels'_shifts_from_the_wurtzite_phase_eV": {"HSE06": [1.01, -0.31]}}, "rock salt": {"search": "PET-MAD relaxed 91 starts, of which 91 kept this phase, and r²SCAN+rVV10 refined 2.", "r²SCAN+rVV10": {"a_A": 4.044, "volume_per_cation_site_A3": 16.54, "by_element": {"Al": {"coordination": 6.0, "bond_A": 2.021, "bader_charge_e": 2.54}, "Ti": {"coordination": 5.7, "bond_A": 2.045, "bader_charge_e": 2.02}, "N": {"coordination": 6.0, "bond_A": 2.022, "bader_charge_e": -2.53}, "C": {"coordination": 5.9, "bond_A": 2.012, "bader_charge_e": -2.75}}}, "r²SCAN": {"a_A": 4.049}, "PBEsol": {"a_A": 4.055}, "LDA": {"a_A": 4.02}, "gap_eV": {"r²SCAN+rVV10": 2.57, "r²SCAN": 2.57, "PBEsol": 2.18, "LDA": 2.17, "HSE06": 3.58}, "last_filled_and_first_empty_levels'_shifts_from_the_wurtzite_phase_eV": {"HSE06": [0.73, -0.69]}, "lowest_sites_found": [{"what": "C", "bonded_sites": ["Al", "Al", "Al", "Al", "Al", "Ti"], "nearest_dopant_A": 2.0}]}, "zinc blende": {"search": "PET-MAD relaxed 91 starts, of which 91 kept this phase, and r²SCAN+rVV10 refined 2.", "r²SCAN+rVV10": {"a_A": 4.374, "volume_per_cation_site_A3": 20.92, "by_element": {"Al": {"coordination": 4.0, "bond_A": 1.893, "bader_charge_e": 2.49}, "Ti": {"coordination": 4.0, "bond_A": 1.935, "bader_charge_e": 1.92}, "N": {"coordination": 4.0, "bond_A": 1.893, "bader_charge_e": -2.48}, "C": {"coordination": 4.0, "bond_A": 1.93, "bader_charge_e": -2.54}}}, "r²SCAN": {"a_A": 4.379}, "PBEsol": {"a_A": 4.385}, "LDA": {"a_A": 4.35}, "gap_eV": {"r²SCAN+rVV10": 3.4, "r²SCAN": 3.43, "PBEsol": 2.79, "LDA": 2.81, "HSE06": 4.0}, "last_filled_and_first_empty_levels'_shifts_from_the_wurtzite_phase_eV": {"HSE06": [-0.02, -1.01]}, "lowest_sites_found": [{"what": "C", "bonded_sites": ["Al", "Al", "Al", "Ti"], "nearest_dopant_A": 1.9}]}}, "r²SCAN+rVV10_structure_of_the_wurtzite_phase": {"cell_A": [[9.339, 0.0, 0.0], [0.0, 10.784, 0.0], [0.0, 0.0, 9.944]], "fractional_positions": {"Al": "0.9995 0.0001 0.9999; 0.1661 0.2508 0.9998; 0.9999 0.1667 0.2502; 0.1664 0.4171 0.2502; 0.9977 0.0001 0.5015; 0.1649 0.2526 0.5015; 0.0003 0.1665 0.7501; 0.1661 0.4183 0.7507; 0.9996 0.4999 0.0006; 0.1663 0.7492 0.9998; 0.9996 0.6663 0.2503; 0.1652 0.9158 0.2460; 0.9991 0.4999 0.5006; 0.1652 0.7474 0.5014; 0.9988 0.6657 0.7509; 0.1641 0.9151 0.7501; 0.3334 0.0001 0.9963; 0.5006 0.2508 0.9998; 0.3333 0.1685 0.2460; 0.5003 0.4171 0.2502; 0.5017 0.2526 0.5015; 0.3333 0.1699 0.7500; 0.5005 0.4183 0.7507; 0.3333 0.5003 0.0004; 0.5004 0.7492 0.9998; 0.3333 0.6665 0.2503; 0.5015 0.9158 0.2460; 0.3333 0.5003 0.5006; 0.5015 0.7474 0.5014; 0.3333 0.6672 0.7502; 0.5026 0.9151 0.7501; 0.6672 0.0001 0.9999; 0.8333 0.2497 0.0002; 0.6667 0.1668 0.2502; 0.8333 0.4164 0.2503; 0.6690 0.0001 0.5016; 0.8333 0.2498 0.5007; 0.6663 0.1665 0.7501; 0.8333 0.4158 0.7506; 0.6671 0.4999 0.0006; 0.8333 0.7499 0.0007; 0.6670 0.6663 0.2503; 0.8333 0.9167 0.2501; 0.6676 0.4999 0.5007; 0.8333 0.7498 0.5004; 0.6679 0.6657 0.7509; 0.8333 0.9161 0.7511", "Ti": "0.3334 0.0002 0.4947", "N": "0.9993 0.0005 0.1908; 0.1657 0.2507 0.1908; 0.0004 0.1665 0.4416; 0.1661 0.4180 0.4412; 0.9976 0.9997 0.6916; 0.1652 0.2530 0.6917; 0.0000 0.1667 0.9412; 0.1665 0.4175 0.9416; 0.9996 0.4999 0.1914; 0.1665 0.7489 0.1908; 0.9990 0.6658 0.4411; 0.1604 0.9132 0.4378; 0.9989 0.4998 0.6915; 0.1646 0.7475 0.6917; 0.9994 0.6662 0.9417; 0.1652 0.9157 0.9427; 0.3333 0.0001 0.1914; 0.5009 0.2507 0.1908; 0.3333 0.1736 0.4378; 0.5006 0.4181 0.4412; 0.5014 0.2530 0.6917; 0.3333 0.1685 0.9426; 0.5002 0.4175 0.9417; 0.3333 0.5000 0.1916; 0.5001 0.7489 0.1908; 0.3333 0.6671 0.4416; 0.5063 0.9131 0.4378; 0.3333 0.5005 0.6914; 0.5021 0.7475 0.6917; 0.3333 0.6667 0.9412; 0.5015 0.9157 0.9427; 0.6673 0.0005 0.1908; 0.8333 0.2498 0.1915; 0.6662 0.1665 0.4416; 0.8333 0.4159 0.4413; 0.6691 0.9997 0.6917; 0.8333 0.2496 0.6914; 0.6667 0.1667 0.9412; 0.8333 0.4162 0.9416; 0.6671 0.4999 0.1915; 0.8333 0.7501 0.1916; 0.6677 0.6658 0.4411; 0.8333 0.9164 0.4410; 0.6677 0.4998 0.6915; 0.8333 0.7498 0.6914; 0.6673 0.6662 0.9417; 0.8333 0.9163 0.9418", "C": "0.3334 0.0002 0.6861"}}, "run_times": ["one phase's search with PET-MAD, and its r²SCAN+rVV10 relaxations in our DFT code, 6 runs (96 atoms): 213 to 886 s each on 8 vCPUs (AMD EPYC 9755, Intel Xeon).", "one route's r²SCAN+rVV10 relaxations and elastic bands in our DFT code, with starts and steps from PET-MAD (96 atoms): 590 s on 8 vCPUs (AMD EPYC 9755).", "r²SCAN+rVV10 single points in our DFT code, with a search for lower electronic states and Bader charges (96 atoms): 503 s on 8 vCPUs (AMD EPYC 9755).", "the phases, bands and saddle relaxed again in r²SCAN, in our DFT code, with steps from PET-MAD (96 atoms): 914 s on 8 vCPUs (AMD EPYC 9755).", "r²SCAN single points in our DFT code, with a search for lower electronic states (96 atoms): 193 s on 8 vCPUs (AMD EPYC 9755).", "the phases, bands and saddle relaxed again in PBEsol, in our DFT code, with steps from PET-MAD (96 atoms): 364 s on 8 vCPUs (AMD EPYC 9755).", "PBEsol single points in our DFT code, with a search for lower electronic states (96 atoms): 82 s on 8 vCPUs (AMD EPYC 9755).", "the phases, bands and saddle relaxed again in LDA, in our DFT code, with steps from PET-MAD (96 atoms): 194 s on 8 vCPUs (AMD EPYC 9755).", "LDA single points in our DFT code, with a search for lower electronic states (96 atoms): 76 s on 8 vCPUs (AMD EPYC 9755).", "HSE06 single points in our DFT code, with a search for lower electronic states (96 atoms): 34 s on one H100."]}